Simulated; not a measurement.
{"formula": "Ti2InC", "space_group": "P6_3/mmc", "property": "relaxed structure and ground state", "method": {"name": "LDA", "program": "dft", "in_general": "The crystal is relaxed with density functional theory in a plane-wave PAW code, using LDA, the local density approximation, with spin. DFT starts from a learned potential's guess (PET-MAD or PET-OMat) where that lies near the starting structure, and from the starting structure too where the guess goes far. A few collinear magnetic orders are tried wherever a moment survives, and the relaxation keeps the starting symmetry unless such an order lowers it. All this is at 0 K, for perfectly ordered crystals, without zero-point energy, spin–orbit coupling, a Hubbard U or long-range dispersion forces.", "caveats": ["Its PAW files were made for PBE, and in tests two programs' LDA formation energies typically differed by 0.01 eV per atom, and by 0.02 in oxides."]}, "structure": {"cell": {"a": 3.081, "c": 13.882}, "sites": [["Ti", "4f", "1/3", "2/3", 0.5789], ["In", "2c", "1/3", "2/3", 0.25], ["C", "2a", 0, 0, 0]], "relaxed_in": "LDA", "starting_structure": "a calculated one from the Materials Project", "before_relaxation": {"space_group": "P6_3/mmc", "cell": {"a": 3.136, "c": 14.131}, "sites": [["Ti", "4f", "1/3", "2/3", 0.5788], ["In", "2c", "1/3", "2/3", 0.25], ["C", "2a", 0, 0, 0]]}}, "values": {"volume_Å3_per_atom": 14.27, "density_g_per_cm3": 6.48, "formation_energy_eV_per_atom": -0.773, "band_gap_eV": 0.0, "magnetic_order": "none"}, "notes_on_the_results": {"notes": ["Relaxed Ti₂InC: space group P6_3/mmc, 8 atoms in the primitive cell, 14.27 Å³ per atom, 6.48 g/cm³", "Neighbours: Ti has 3 C at 2.09 Å, 9 Ti (3 at 2.82 and 6 at 3.08 Å) and 3 In at 2.97 Å. In has 6 Ti at 2.97 Å and 6 In at 3.08 Å [anticuboctahedron]. C has 6 Ti at 2.09 Å [CTi₆ octahedron, angles 85 to 95°].", "Formation energy: −0.773 eV per atom, from ω-Ti (space group P6/mmm; LDA puts this form 24 meV per atom lower than hcp Ti), tetragonal In (space group I4/mmm) and graphite (space group P6_3/mmc).", "Magnetism: no moments. No lower state came from starting with parallel spins.", "Band gap (LDA): none, so it is a metal. Its electrons could fill whole bands, but these overlap the next by at least 1.63 eV. The density of states at the Fermi level, averaged over about 0.1 eV, is 0.29 per eV per atom."]}, "run_times": {"this_calculation": ["LDA single point, 5 runs (8 atoms): from 4 s (432 k-points, light settings) to 9 s (1,024 k-points) on 4 vCPUs, summing to 28 s.", "LDA relaxation (8 atoms, 432 k-points, 5 steps): 7 s on 4 vCPUs (AMD EPYC).", "LDA single point with band energies (8 atoms, 507 k-points, bands at 164 k-points): 8 s on 4 vCPUs (AMD EPYC).", "Together these used 2.9 vCPU-minutes."]}}